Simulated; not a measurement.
{"formula": "LiFeGe2O6", "space_group": "C2/c", "property": "lattice thermal conductivity", "of": {"temperature_K": 300}, "method": {"name": "harmonic phonons by finite displacements in r²SCAN+U", "program": "Our DFT code for the forces and phonopy 4.13 for the interpolation, with our own scripts for the force constants and sums", "known_error": "In our tests of r²SCAN, 11 of 136 crystals with a measured structure had an imaginary mode, and in 7 crystals whose lowest mode was at 20i to 73i cm⁻¹, VASP's lay within 9 cm⁻¹ of it."}, "notes": ["Wavevectors q are in the reciprocal axes of the conventional cell.", "The remaining notes are on the crystal's structure and ground state.", "In our tests on oxides, the gap in r²SCAN with a U missed measured ones by 0.5 eV on average, and was about as often too wide as too narrow.", "r²SCAN+U can choose the wrong magnetic order, or give one to a crystal that really has none."], "caution": "Some of these results are doubtful; see the notes after them.", "values": {"conductivity_W_per_m_K": null}, "structure": {"cell": {"a": 10.215, "b": 8.601, "c": 5.544, "beta": 110.65}, "sites": [["Li", "4e", 0, 0.2249, 0.25], ["Fe", "4e", 0, 0.5951, 0.25], ["Ge", "8f", 0.2131, 0.093, 0.7458], ["O", "8f", 0.1033, 0.4084, 0.1463], ["O", "8f", 0.1413, 0.0296, 0.4217], ["O", "8f", 0.1439, 0.2773, 0.714]], "relaxed_in": "r²SCAN+U (U = 2.5 eV on Fe)", "starting_structure": "a calculated one from the Materials Project"}, "ground_state": {"method": "r²SCAN+U", "program": "our DFT code", "energy_above_hull_meV_per_atom": 16, "magnetic_order": "antiferromagnetic"}, "notes_on_the_results": {"notes": ["No conductivity was calculated, since the Boltzmann equation needs every phonon to be real.", "There are imaginary modes at 4 of the 6 wavevectors that were calculated. The lowest calculated mode is 85i cm⁻¹ at the zone-boundary point q = (1, 0, 0). It has 63% of its kinetic energy on O, 20% on Li and 16% on Ge. Li moves furthest. So the crystal would distort at 0 K, unless zero-point motion prevents it. Heat can make such a structure stable, which harmonic phonons can't show.", "The remaining notes are on the crystal's structure and ground state.", "Another structure of this formula, a measured one (COD 9013617) in space group P2_1/c, lies 9 meV per atom below the crystal."]}, "run_times": {"this_property": ["Our DFT code, r²SCAN+U single point, 141 runs (spin-polarised): from 17 s (40 atoms, 32 k-points) to 53 s (80 atoms, 16 k-points) on 16 vCPUs (AMD EPYC), summing to 80 min.", "Our DFT code, PBEsol+U single point, 2 runs (40 atoms, spin-polarised): 11 s (24 k-points) and 25 s (90 k-points) on 16 vCPUs (AMD EPYC).", "Our DFT code, PBEsol+U relaxation (40 atoms, 24 k-points, spin-polarised, 7 steps): 25 s on 16 vCPUs (AMD EPYC).", "Our DFT code, PBEsol+U single point with band energies, 3 runs (40 atoms, 90 k-points, spin-polarised): from 23 s (bands at 8 k-points) to 89 s (bands at 81 k-points) on 16 vCPUs (AMD EPYC), summing to 2.4 min.", "Our DFT code, PBEsol+U DFPT permittivity and Born charges with their ground state (40 atoms, 36 k-points, further k-points of its own for the field's response, spin-polarised): 1.9 min on 16 vCPUs (AMD EPYC).", "phonopy, phonon spectrum and thermal properties from given force constants (20 atoms): 20 s on 4 vCPUs (Intel Xeon).", "phonopy, phonon density of states from given force constants (20 atoms): 6 s on 4 vCPUs (Intel Xeon).", "Together these used 23 vCPU-hours."]}}